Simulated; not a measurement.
{"formula": "K2Ag2CaCl6", "space_group": "C2/m", "property": "relaxed structure and formation energy", "method": {"name": "r²SCAN+rVV10", "program": "dft"}, "notes": ["A learned potential took the relaxation's first steps, and DFT finished it. No distortion of lower symmetry was looked for, except any that an order of spins or orbitals brings, so the crystal may be unstable against one.", "The hull is built from a list of measured and predicted phases of these elements, in the same method. Most of those were relaxed by a learned potential and then loosely by DFT, which in a few left the potential's cell as it was.", "In our tests the cohesive energies of 22 transition metals missed by 0.4 eV per atom on average, and a compound carries its elements' errors in proportion.", "A label such as Cl1 counts that element's sites, in the structure's order.", "The formation energy is relative to bcc K, fcc Ag, fcc Ca and Cl₂ molecules.", "Our list of phases has no other structure of this formula, so none was compared.", "r²SCAN+rVV10 puts Cu's and Ag's filled d levels too high, so such a compound's gap is typically 1 to 2 eV too narrow, and can close."], "values": {"formation_energy_eV_per_atom": -1.788, "energy_above_hull_meV_per_atom": 69, "cohesive_energy_eV_per_atom": 3.45, "band_gap_eV": 3.45, "gap_is_direct": false, "least_direct_gap_eV": 3.5, "density_g_per_cm3": 2.98, "volume_Å3_per_atom": 27.71, "magnetic_order": "none", "dimensions_of_bonding": 3, "is_polar": false, "nearest_neighbours_Å": {"Ag–Cl": 2.44, "Ca–Cl": 2.72, "K–Cl": 3.07}, "neighbours": {"K": "8 Cl (5 at 3.07 to 3.14 and 3 at 3.93 to 3.98 Å) and 1 Ag at 3.72 Å [2 more Cl at 4.61 Å]", "Ag": "5 Cl (1 at 2.44, 2 at 2.56 and 2 at 3.29 Å) and 1 Ag at 2.80 Å", "Ca": "6 Cl at 2.72 Å [CaCl₆ octahedron, angles 85 to 95°]", "Cl1": "1 Ag at 2.44 Å, 1 Ca at 2.72 Å and 4 K (1 at 3.07, 2 at 3.93 and 1 at 3.98 Å)", "Cl2": "2 Ag at 2.56 and 3.29 Å, 1 Ca at 2.72 Å and 2 K at 3.10 and 3.14 Å"}, "lowest_mixture_of_other_formulas": [{"formula": "KCaCl3", "space_group": "Cmcm", "share_of_atoms": 0.455, "formation_energy_eV_per_atom": -2.634, "structure_is_by_analogy": true}, {"formula": "AgCl", "space_group": "Fm-3m", "share_of_atoms": 0.364, "formation_energy_eV_per_atom": -0.673, "structure_is_from": "the Materials Project"}, {"formula": "KCl", "space_group": "Fm-3m", "share_of_atoms": 0.182, "formation_energy_eV_per_atom": -2.288, "structure_is_from": "the Materials Project"}], "energy_above_that_mixture_meV_per_atom": 69}, "structure": {"cell": {"a": 13.6, "b": 7.286, "c": 7.022, "beta": 118.81}, "sites": [["K", "4i", 0.2426, 0, 0.6765], ["Ag", "4i", 0.423, 0, 0.2773], ["Ca", "2a", 0, 0, 0], ["Cl", "4i", 0.218, 0, 0.0887], ["Cl", "8j", 0.0671, 0.2542, 0.3214]], "relaxed_in": "r²SCAN+rVV10", "before_relaxation": {"source": "a calculated one from the Alexandria database", "space_group": "C2/m", "cell": {"a": 13.332, "b": 7.625, "c": 7.518, "beta": 119.11}, "sites": [["K", "4i", 0.2343, 0, 0.6733], ["Ag", "4i", 0.4358, 0, 0.2734], ["Ca", "2a", 0, 0, 0], ["Cl", "4i", 0.2234, 0, 0.0772], ["Cl", "8j", 0.0683, 0.2452, 0.3084]]}}, "notes_on_the_results": {"notes": ["Through its 5 Cl, Ag shares a face with 1 Ag, and corners with 5 Ca. Through its 6 Cl, Ca shares corners with 10 Ag. That count leaves out K.", "No moments survive from a start with parallel spins.", "The band gap is indirect, from the zone-boundary point k = (0, 0, 0.5) to Γ. The least direct gap lies at Γ. Here k is in the reciprocal axes of the conventional cell."], "on_the_method": {"known_error": "On compounds with a large volume per atom in our tests, it missed measured formation enthalpies by 0.06 eV per atom and volumes by 1.7% on average. Its competing phases and elements may have used any of our builds. Put on one zero, their energies agreed within 0.13 meV per atom in nine of ten, but about one magnetic run in fifty ended in another state."}}, "run_times": {"relaxation_and_ground_state": ["The learned potential PET-MAD, first guess at the structure, which DFT may not use (11 atoms): 11 s on 4 vCPUs (Intel Xeon).", "r²SCAN+rVV10 single point (11 atoms, 3×3×3 k-mesh, spin-polarised): 17 s on 4 vCPUs (Intel Xeon).", "r²SCAN+rVV10 single point (11 atoms, 128 k-points): 11 s on 16 vCPUs (Intel Xeon).", "r²SCAN+rVV10 relaxation (11 atoms, 3×3×3 k-mesh, 6 steps): 14 s on 16 vCPUs (Intel Xeon).", "r²SCAN+rVV10 single point with band energies (11 atoms, 32 k-points, bands at 84 k-points): 13 s on 16 vCPUs (Intel Xeon).", "r²SCAN+rVV10 single point with band energies (11 atoms, 32 k-points, bands at 21 k-points): 19 s on 4 vCPUs (Intel Xeon).", "Together these used 13 vCPU-minutes."]}}